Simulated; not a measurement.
{"formula": "Cr2GaN", "space_group": "P6_3/mmc", "property": "surface energy and work function", "of": {"face": "(1 0 -1 1)", "terminations": ["N, with Ga at 0.18 Å beneath it as cut", "Ga, with Cr at 0.43 Å beneath it as cut"]}, "method": {"name": "r²SCAN on a slab", "program": "dft", "known_error": "In our r²SCAN tests on four faces of Fe and Ni, work functions were 0.25 to 1.0 eV too low, and Fe's mean surface energy matched measurement; other magnets' are untested."}, "notes": ["The slab was started in the crystal's magnetic order, and no other was tried at the face.", "The surface stress is rough: in our test on one face of a metal, it went from 0.8 to 1.9 N/m with the mesh and the thickness.", "The moments are sizes, for each element's outermost atoms, however deep those lie. Each is within a sphere whose radius is about 0.4 of its atom's shortest bond, so a change in that bond at the face changes the value by that alone.", "The cut breaks 29.4 Cr–Cr (2.77 to 2.96 Å), 13.4 Cr–N (2.03 to 2.04 Å), 10.7 Cr–Ga (2.67 Å) and 10.7 Ga–Ga (2.84 to 2.96 Å) bonds per nm², for the two new faces together.", "The slab's two sides differ, so its energy and stress are their means, and any pair of numbers is in the order of the terminations.", "The slab is bare and stoichiometric. A learned potential (PET-OMat) chose its cut and starting positions, from which r²SCAN relaxed it, with its middle held. A reconstruction may have been missed, and no other thickness was tried.", "The remaining notes are on the crystal's structure and ground state.", "r²SCAN can give a metal moments that are too large, or that the real one lacks, and can choose the wrong order."], "caution": "The crystal's structure or ground state is in some doubt; see the notes after the results.", "values": {"mean_surface_energy_J_per_m2": 1.55, "work_function_eV": [4.7, 4.35], "mean_tensile_surface_stress_averaged_over_directions_N_per_m": 0.7, "outer_atoms_move_out_from_slab_middle_A": [{"N": -0.26}, {"Ga": 0.0}], "moment_within_spheres_of_topmost_atoms_μB": [{"Cr": 2.71}, {"Cr": 2.69}], "their_moment_within_spheres_in_the_crystal_μB": [{"Cr": 2.2}, {"Cr": 2.2}]}, "structure": {"cell": {"a": 2.881, "c": 12.941}, "sites": [["Cr", "4f", "1/3", "2/3", 0.5898], ["Ga", "2c", "1/3", "2/3", 0.25], ["N", "2a", 0, 0, 0]], "relaxed_in": "r²SCAN", "starting_structure": "a calculated one from the Materials Project", "slab": {"atoms": 80, "thickness_A": 12.4, "surface_cell": {"a": 5.68, "b": 13.28, "gamma": 83.3}}}, "ground_state": {"method": "r²SCAN", "program": "dft", "energy_above_hull_meV_per_atom": 32, "magnetic_order": "antiferromagnetic"}, "notes_on_the_results": {"notes": ["Another cut of this face gives 1.55 J/m², as the mean of its two sides.", "The remaining notes are on the crystal's structure and ground state.", "In its magnetic order, a distortion strains the crystal by up to 3.0% and shifts atoms by up to 0.06 Å, which is averaged out in the structure that is given."]}, "run_times": {"this_property": ["The learned potential PET-OMat, first guess at the structure, which DFT may not use (16 atoms): 8 s on 4 vCPUs (AMD EPYC).", "The learned potential PET-OMat, screening and relaxations of candidate slabs, 4 runs: from 16 s (at most 121 atoms) to 3.4 min (at most 96 atoms, 9 faces) on 16 vCPUs (AMD EPYC), summing to 5.7 min.", "r²SCAN relaxation in a fixed cell, 4 runs (spin-polarised, cell with vacuum): from 51 s (16 atoms, 104 k-points, 7 steps) to 12 min (80 atoms, 21 k-points, 7 steps) on 16 vCPUs (AMD EPYC), summing to 18 min.", "r²SCAN single point, 7 runs (spin-polarised): from 38 s (16 atoms, 1,330 k-points) to 2.9 min (32 atoms, 114 k-points, cell with vacuum) on 16 vCPUs (AMD EPYC), summing to 10 min.", "r²SCAN single point (80 atoms, 50 k-points, spin-polarised, cell with vacuum): 8.1 min on 32 vCPUs (AMD EPYC).", "r²SCAN relaxation in a fixed cell (80 atoms, 21 k-points, spin-polarised, cell with vacuum, 7 steps): 6.0 min on 16 vCPUs (AMD EPYC).", "r²SCAN single point (80 atoms, 50 k-points, spin-polarised, cell with vacuum): 11 min on 16 vCPUs (AMD EPYC).", "Together these used 18 vCPU-hours.", "These runs were for 5 cuts of its faces together."]}}